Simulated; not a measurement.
{"formula": "K3PbIrO6", "space_group": "R-3c", "property": "electric field gradients and quadrupole couplings", "method": {"name": "r²SCAN", "program": "dft", "known_error": "These runs use the DFT code's usual PAW data, as the ground state did."}, "notes": ["The gradients are for atoms at rest. Vzz is the tensor's principal value of largest size. A coupling is the size of eQVzz/h, for the isotope's tabulated quadrupole moment Q (Stone, IAEA, INDC(NDS)-0833, 2021).", "Spin–orbit coupling is left out, which can move the gradients at and beside Pb and Ir. In our tests it moved some heavy elements' by next to nothing, and Bi's in Bi₂Se₃ by over half.", "We haven't compared a gradient at Pb with measurement, so the known error doesn't cover it.", "The gradients are those of the magnetic state, whose order, uneven filling of the orbitals or slight distortion can give a site a gradient or an asymmetry that the structure's symmetry forbids. Where it makes a site's atoms differ, the largest is given. An NQR line leaves out the hyperfine field of that order, which would split it.", "The gradient at Ir depends on how its open d shell is filled, which spin–orbit coupling, left out here, can change. In our tests on four salts of Fe with nearly degenerate d orbitals, the splittings were mostly 1.6 to 3 times too large.", "The remaining notes are on the crystal's structure and ground state.", "The ground state's two gaps alone don't show whether spin–orbit coupling has inverted the bands.", "With spin–orbit coupling a gap in r²SCAN is usually too narrow, unless the bands are inverted, so it needn't be nearer the real one than the gap without.", "The magnetic orders were compared without spin–orbit coupling, which is strong on Ir, and can change which is lowest.", "r²SCAN can choose the wrong magnetic order, or give one to a crystal that really has none."], "caution": "Some of these results are doubtful; see the notes after them.", "structure": {"cell": {"a": 10.289, "c": 11.745}, "sites": [["K", "18e", 0.361, 0, 0.25], ["Pb", "6a", 0, 0, 0.25], ["Ir", "6b", 0, 0, 0], ["O", "36f", 0.016, 0.155, 0.395]], "relaxed_in": "r²SCAN", "starting_structure": "a guess, made by putting other elements into another crystal's structure, and relaxing or resizing it with learned potentials"}, "values": {"sites": {"K": {"Vzz_1e21_V_per_m2": 1.54, "asymmetry": 0.87, "isotope": "39K", "quadrupole_coupling_size_MHz": 2.24, "highest_NQR_line_MHz": 1.25}, "Pb": {"Vzz_1e21_V_per_m2": -28.7, "asymmetry": 0.0}, "Ir": {"Vzz_1e21_V_per_m2": -28.4, "asymmetry": 0.0, "Vzz_axis": "along c", "isotope": "191Ir", "quadrupole_coupling_size_MHz": 560, "highest_NQR_line_MHz": 280}, "O": {"Vzz_1e21_V_per_m2": -6.97, "asymmetry": 0.82, "isotope": "17O", "quadrupole_coupling_size_MHz": 4.31, "highest_NQR_line_MHz": 1.18}}}, "ground_state": {"method": "r²SCAN", "program": "dft", "energy_above_hull_meV_per_atom": 0, "magnetic_order": "antiferromagnetic"}, "notes_on_the_results": {"notes": ["By Löwdin's projections in the DFT code, Ir's d orbitals hold 6.70 electrons, and dxy + dx²−y² − (dxz + dyz)/2 − dz² is −0.19, with z along the axis of Vzz. These counts move charge from anions to cations, so they compare only between sites with like neighbours, and to about 0.03 electron. A positive imbalance makes Vzz more positive, but uneven p orbitals, which aren't counted, often outweigh it.", "The gradient at Ir is less sure than the known error says.", "Where the asymmetry is near 1, Vzz's sign and axis say little.", "The remaining notes are on the crystal's structure and ground state.", "Without a U, the gap in r²SCAN of a compound with moments on an open d shell can be several times too narrow."]}, "run_times": {"this_property": ["r²SCAN single point with electric field gradients (22 atoms, 112 k-points, spin-polarised): 3.0 min on 4 vCPUs (Intel Xeon).", "r²SCAN single point (22 atoms, 112 k-points, spin-polarised): 17 s on 16 vCPUs (AMD EPYC).", "Together these used 17 vCPU-minutes."]}}